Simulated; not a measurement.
{"formula": "Pd3Pt2In4", "space_group": "C2/m", "property": "orbital make-up of the electronic states", "method": {"name": "r²SCAN, with Löwdin's projections of the states", "program": "our DFT code", "known_error": "In our tests on 61 crystals, our DFT code and VASP agreed within 0.05 eV on a centre and 1 point on a share nine times in ten, but another choice of orbitals often changes a share by 10 to 60% of itself, and typically moves a centre by 0.1 eV, or by 0.3 for an early metal's d and 0.7 for a metal's p."}, "notes": ["Our DFT code projects the states on free atoms' orbitals, made orthogonal by Löwdin's method, and our own script averages over energy, so counts and shares are approximate.", "A shell's centre is the mean energy of the middle 80% of its filled states, over all its element's atoms, and its marks are the means around their 10% and 90% points. Its count includes its share of the bonds, so a formally empty shell has one too.", "Energies are from the Fermi level, and states are counted down to −12 eV, or −17 for In 5s and In 5p. A shell may have gaps between its marks, so its centre is a mean and needn't be a level. Weight in a distant band can pull a mark far out, and the centre too.", "Densities of states are of both spins, and are converged to about 5%, except beside narrow peaks and in dips. Those at the Fermi level are averaged over about 0.1 eV, so beside a steep edge they take in its tail.", "The rest of the states lies in shells that aren't named, such as most elements' outer s, or in no orbital, as between the atoms. Most metals' empty p shells aren't projected on, so their neighbours' counts and shares take in part of that weight.", "These states are calculated without spin–orbit coupling, which would split In 5p and Pt 5d."], "structure": {"cell": {"a": 8.712, "b": 4.167, "c": 8.765, "beta": 101.78}, "sites": [["Pd", "2a", 0, 0, 0], ["Pd", "4i", 0.3394, 0, 0.4313], ["Pt", "4i", 0.3286, 0, 0.7912], ["In", "4i", 0.0246, 0, 0.3421], ["In", "4i", 0.3404, 0, 0.1154]], "relaxed_in": "r²SCAN", "starting_structure": "a calculated one from the Alexandria database"}, "values": {"filled_shells": {"Pd 4d": {"electrons_per_atom": 9.4, "centre_eV": -3.07, "lower_mark_eV": -4.8, "upper_mark_eV": -1.6}, "Pt 5d": {"electrons_per_atom": 9.1, "centre_eV": -3.42, "lower_mark_eV": -5.1, "upper_mark_eV": -1.8}, "In 5s": {"electrons_per_atom": 1.0, "centre_eV": -6.83, "lower_mark_eV": -9.4, "upper_mark_eV": -2.1}, "In 5p": {"electrons_per_atom": 2.1, "centre_eV": -4.21, "lower_mark_eV": -8.0, "upper_mark_eV": -0.8}}, "states_at_the_fermi_level_per_eV_per_atom": 0.28, "mean_states_per_eV_per_atom_in_ranges_from_the_fermi_level": {"−1.5 to 0 eV": 0.41, "−0.3 to 0 eV": 0.27, "0 to 0.3 eV": 0.33, "0 to 1.5 eV": 0.3}, "shares_at_the_fermi_level_percent": {"In 5p": 40, "Pd 4d": 24, "Pt 5d": 16, "In 5s": 9, "the rest": 11}, "states_at_the_fermi_level_per_eV_per_atom_of_its_element": {"Pd 4d": 0.2, "Pt 5d": 0.2, "In 5s": 0.054, "In 5p": 0.25}}, "ground_state": {"method": "r²SCAN", "program": "our DFT code", "energy_above_hull_meV_per_atom": 87, "magnetic_order": "none"}, "notes_on_the_results": {"notes": ["Within 1.5 eV of the Fermi level the density of states, per eV and atom and averaged over about 0.1 eV, is highest (0.61) at −1.15 eV. Within 1.5 eV of the Fermi level it is lowest (0.22) at +1.40 eV."]}, "run_times": {"this_property": ["Our DFT code, r²SCAN single point with density of states (9 atoms, 400 k-points, 2,592-point k-mesh for the density of states): 47 s on 16 vCPUs (Intel Xeon)."]}}